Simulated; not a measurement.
{"formula": "KNaS", "space_group": "Pnma", "property": "Seebeck coefficient against doping and temperature", "of": {"carriers": "electrons"}, "method": {"name": "Boltzmann equation at a constant relaxation time, on HSE06's bands with spin–orbit coupling, as our own script fitted them to its levels and r²SCAN's", "program": "The DFT code and BoltzTraP2 26.3.1", "known_error": "In our only tests with gaps over 1 eV in r²SCAN, on three oxides and TiCoSb, whose gaps reach 2.2 eV, it fell short of all 14 measured coefficients, typically by a third. Our checks add no k-points between the lines that a note describes, so a value can occasionally be off by several times what they show, above all where many bands cross near an edge, as in a supercell."}, "notes": ["Each mass is that of one parabolic band with as many electrons and the same conductivity or Seebeck coefficient.", "The values without an axis are for grains of all orientations side by side.", "While one sign of carrier conducts, the coefficient depends on how the relaxation time changes with energy, and not on its length. The second set of values has scattering in proportion to the density of states, which in doped crystals missed measurements by more, nearly always falling short, and sometimes had the wrong sign.", "The highest power factor is sought among the dopings of 10¹⁷ to 10²¹ per cm³ that give the coefficient the carriers' own sign, and leave the Fermi level within 0.5 eV of the gap.", "Doping only moves the Fermi level in the static crystal's bands, which is crude at 10²¹ per cm³. Phonon drag and polarons are left out, and whether the crystal can be so doped or so heated isn't calculated.", "The remaining notes are on the crystal's structure and ground state.", "The gap in r²SCAN is typically 20 to 30% too narrow, by our tests."], "caution": "Some of these results are doubtful; see the notes after them.", "values": {"net_doping_per_cm3": [1e+18, 1e+19, 1e+20, 1e+21], "seebeck_coefficient_microvolt_per_K": {"300 K": [-340, -157, -44, null], "600 K": [-430, -238, -84, null], "900 K": [-484, -289, -119, null]}, "seebeck_coefficient_with_scattering_by_density_of_states_microvolt_per_K": {"300 K": [-295, -119, -24, null], "600 K": [-382, -192, -51, null], "900 K": [-433, -239, -77, null]}, "seebeck_coefficient_by_axis_microvolt_per_K": {"a": {"300 K": [-340, -157, -44, null], "600 K": [-430, -238, -84, null], "900 K": [-484, -289, -118, null]}, "b": {"300 K": [-340, -157, -43, null], "600 K": [-430, -238, -84, null], "900 K": [-484, -289, -118, null]}, "c": {"300 K": [-340, -157, -44, null], "600 K": [-430, -238, -85, null], "900 K": [-485, -290, -120, null]}}, "conductivity_over_relaxation_time_1e18_per_ohm_m_s": {"300 K": [0.091, 0.9, 8.2, null], "600 K": [0.088, 0.87, 8.0, null], "900 K": [0.084, 0.84, 7.8, null]}, "conductivity_over_relaxation_time_by_axis_1e18_per_ohm_m_s": {"a": {"300 K": [0.091, 0.89, 8.1, null], "600 K": [0.087, 0.86, 8.0, null], "900 K": [0.084, 0.83, 7.8, null]}, "b": {"300 K": [0.088, 0.86, 7.8, null], "600 K": [0.084, 0.83, 7.7, null], "900 K": [0.081, 0.8, 7.5, null]}, "c": {"300 K": [0.095, 0.94, 8.6, null], "600 K": [0.092, 0.91, 8.4, null], "900 K": [0.089, 0.88, 8.3, null]}}, "fermi_level_above_the_conduction_band_bottom_eV": {"300 K": [-0.04, 0.04, 0.24, null], "600 K": [-0.13, 0.0, 0.23, null], "900 K": [-0.24, -0.05, 0.21, null]}, "conductivity_mass_in_electron_masses": {"300 K": [0.31, 0.31, 0.35, null], "600 K": [0.32, 0.32, 0.35, null], "900 K": [0.33, 0.34, 0.36, null]}, "seebeck_mass_in_electron_masses": {"300 K": [0.3, 0.3, 0.32, null], "600 K": [0.31, 0.31, 0.32, null], "900 K": [0.31, 0.31, 0.32, null]}, "highest_power_factor_over_relaxation_time_1e10_W_per_m_K2_s": {"300 K": 2.3, "600 K": 6.2, "900 K": 11}, "doping_at_that_power_factor_per_cm3": {"300 K": 2e+19, "600 K": 4e+19, "900 K": 8e+19}, "seebeck_coefficient_at_that_power_factor_microvolt_per_K": {"300 K": -129, "600 K": -134, "900 K": -136}, "gap_of_these_bands_eV": 3.6}, "structure": {"cell": {"a": 7.783, "b": 4.632, "c": 8.297}, "sites": [["K", "4c", 0.0121, 0.25, 0.1845], ["Na", "4c", 0.146, 0.25, 0.5757], ["S", "4c", 0.282, 0.25, 0.8953]], "relaxed_in": "r²SCAN", "starting_structure": "a calculated one from the Materials Project"}, "ground_state": {"method": "r²SCAN", "program": "dft", "energy_above_hull_meV_per_atom": 0, "magnetic_order": "none"}, "notes_on_the_results": {"notes": ["The bands are r²SCAN's, corrected by a fit to HSE06's own levels at 39 k-points. Near the edges the fit misses a point that is left out of it by about 2 meV, on average.", "The bands have a gap of 3.60 eV, against a gap of 3.21 eV in r²SCAN with spin–orbit coupling.", "Within 0.3 eV of their bottom, the conduction bands have minima at Γ (one valley).", "The sums count the calculated bands' states within 1.2 eV of the band edges, with BoltzTraP2's limit on the Fermi function's argument (fd._FD_XMAX) set to 60. For the second set, our script finds the mean squared velocity at each energy in bins of 0.005 meV, on up to eight randomly shifted k-meshes.", "BoltzTraP2 interpolated the bands from 274 k-points that symmetry leaves distinct, and misses further points near the edges by about 1 meV. The crystal's lattice planes lie up to 8.3 Å apart, so each k-point near a band edge was put on a line of 16 across the zone, at right angles to those planes. As a check, the sums were repeated with lines of half as many, and with a Fourier series that is smoother from one line to the next, each time with other random shifts. That changes the given tables of Seebeck coefficients and conductivities by 4% or less, with a coefficient's size taken as at least 86 μV/K and at most 500.", "A null Seebeck coefficient at one doping is where the Fermi level would lie over 0.5 eV beyond the gap, which wasn't calculated."]}, "run_times": {"this_property": ["r²SCAN+SOC single point with band energies, 4 runs (12 atoms, 45 k-points): from 9 s (bands at 8 k-points) to 17 s (bands at 49 k-points) on 16 vCPUs (AMD EPYC), summing to 49 s.", "Gaussian-process model of a hybrid's correction to the bands, 3 runs: 1 to 2 s each on 4 vCPUs (AMD EPYC), summing to 5 s.", "HSE06+SOC single point with band energies, 2 runs (12 atoms, 18 k-points, light settings): 78 s (bands at 13 k-points) and 1.7 min (bands at 18 k-points) on 16 vCPUs (AMD EPYC).", "r²SCAN+SOC single point with band energies, 2 runs (12 atoms, 45 k-points): 48 s (bands at 95 k-points) and 53 s (bands at 94 k-points) on 16 vCPUs (Intel Xeon).", "BoltzTraP2, band interpolation and Boltzmann transport, 3 runs (12 atoms, 11 bands): from 13 s to 14 s (both of those: 274 irreducible k-points) on 4 vCPUs (AMD EPYC), summing to 41 s.", "BoltzTraP2, band interpolation and search for valleys (12 atoms, 11 bands, 91 irreducible k-points): 3 s on 4 vCPUs (AMD EPYC).", "Together these used 91 vCPU-minutes."]}}